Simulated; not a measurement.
{"formula": "BaBi2Mo4O16", "space_group": "C2/c", "property": "refractive index and optical absorption", "method": {"name": "r²SCAN by independent particles, moved to HSE06's gap, without excitons, local fields, phonons or spin–orbit coupling", "program": "dft", "known_error": "In our tests on 54 crystals with direct gaps over 1.2 eV, it missed the refractive index measured below the gap by 3% on average, while Abbe numbers were about a quarter too high, and absorption near the edge was often only half the measured."}, "notes": ["If p, d or f levels of Bi form a band edge, spin–orbit coupling mixes them, which can shrink the spread between polarisations.", "The onsets share the error of HSE06's gap. In our tests on 35 oxides of early transition metals to which it gave over 4 eV, HSE06's gap was always wider than the measured one, mostly an edge of absorption, by 1.0 eV on average.", "Coordinates of k are in the reciprocal axes of the conventional cell.", "The remaining notes are on the crystal's structure and ground state.", "With spin–orbit coupling a gap in r²SCAN is usually too narrow, so it needn't be nearer the real one than the gap without."], "caution": "Some of these results are doubtful; see the notes after them.", "values": {"refractive_index_at_long_wavelengths": 2.21, "electronic_permittivity": 4.88, "refractive_index_at_589_nm": 2.29, "refractive_index_at_589_nm_by_polarisation": {"along b": 2.27, "at 24° from c": 2.28, "at 26° from a": 2.32}, "birefringence_at_long_wavelengths": 0.035, "birefringence_at_589_nm": 0.046, "abbe_number": 21, "onset_of_direct_absorption_at_1_per_μm_eV": 4.06, "onset_above_band_gap_eV": 0.01, "onset_of_direct_absorption_at_10_per_μm_eV": 4.09, "direct_absorption_at_589_nm_per_μm": 0, "efficiency_of_an_ideal_solar_cell_0.5_μm_thick_by_direct_absorption_percent": 0.0}, "structure": {"cell": {"a": 5.324, "b": 12.87, "c": 19.54, "beta": 91.58}, "sites": [["Ba", "4e", 0, 0.0291, 0.25], ["Bi", "8f", 0.0023, 0.1489, 0.4615], ["Mo", "8f", 0.003, 0.2609, 0.8483], ["Mo", "8f", 0.0185, 0.4415, 0.0915], ["O", "8f", 0.1173, 0.4178, 0.3317], ["O", "8f", 0.1197, 0.1419, 0.8232], ["O", "8f", 0.1501, 0.3279, 0.049], ["O", "8f", 0.1645, 0.246, 0.5715], ["O", "8f", 0.2082, 0.307, 0.713], ["O", "8f", 0.2366, 0.149, 0.1368], ["O", "8f", 0.2351, 0.4856, 0.4641], ["O", "8f", 0.2455, 0.4578, 0.6063]], "relaxed_in": "r²SCAN", "starting_structure": "a calculated one from the Materials Project"}, "ground_state": {"method": "r²SCAN", "program": "dft", "energy_above_hull_meV_per_atom": 0, "magnetic_order": "none"}, "notes_on_the_results": {"notes": ["Every transition is moved up by 0.79 eV, which makes the least direct gap 4.06 eV, as in HSE06. That is also its band gap, to within 0.02 eV.", "The transition across r²SCAN's least direct gap, at a point near k = (0.41, 0.11, 0.23), is allowed: its Kane energy 2|p|²/m is 1.48 eV, as a mean over polarisations. Several states lie at each end, and the Kane energy is summed over those at one end.", "Some polarisation reaches 1 per μm at 4.06 eV, and at 4.35 eV all of them do, a spread of 0.29 eV. The first polarisation lies perpendicular to the bc plane and the last along b, 90° apart.", "Up to 11 eV, the mean ε₂, smoothed, has peaks of 1.5 at 4.2 eV, 6.5 at 5.6 eV and 7.2 at 8.6 eV.", "Spin–orbit coupling, which is left out, narrows the least direct gap by 0.32 eV, and may move the onsets by as much.", "The remaining notes are on the crystal's structure and ground state.", "The ground state's band edges weren't searched for again with spin–orbit coupling, so its gap with that may be too wide.", "Without spin–orbit coupling, a wide gap in r²SCAN of an oxide of Bi is typically within about 10% of the measured edge of absorption."]}, "run_times": {"this_property": ["HSE06 single point with band energies (46 atoms, 12 k-points, bands at 6 k-points): 53 s on 32 vCPUs (AMD EPYC).", "r²SCAN single point with independent-particle optics, 2 runs (46 atoms, 40 k-points): 36 s (1 k-point for the optics, 123 empty bands) and 17 min (191 empty bands) on 16 vCPUs (AMD EPYC).", "Together these used 5.1 vCPU-hours."]}}